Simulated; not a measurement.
{"formula": "Cd2TeSe", "space_group": "P-4m2", "property": "Pockels effect", "method": {"name": "r²SCAN perturbation theory for χ⁽²⁾, the Raman tensors and the Born charges, and r²SCAN+rVV10 finite displacements for the vibrations at Γ, in a clamped cell at 0 K and at low optical frequency", "program": "The DFT code, with our own scripts for combining those by Veithen, Gonze and Ghosez's formula", "known_error": "In our tests on three crystals whose gaps in r²SCAN are under 1.5 eV, CdSe's r was 0.9 times the measured one, GaAs's 1.4 times, and CuCl's had the wrong sign."}, "notes": ["r is in Voigt's notation, with x, y and z along a, b and c. Symmetry gives the entries that aren't listed, and all change sign in the inverted crystal.", "Each largest value is over all polarisations of the light and directions of the field. The field's sense, which isn't given, is the one that makes r positive, and its parts' signs follow that.", "A field E changes the refractive index n by −n³rE/2.", "The values leave out spin–orbit coupling.", "The remaining notes are on the crystal's structure and ground state.", "Without spin–orbit coupling, a narrow gap in r²SCAN+rVV10 of a compound of Sb, Te, Hg or Tl can be too wide as well as too narrow.", "With spin–orbit coupling a gap in r²SCAN+rVV10 is usually too narrow, so it needn't be nearer the real one than the gap without."], "values": {"largest_r_pm_per_V": 5.28, "largest_n3r_pm_per_V": 100.0, "largest_n3r_over_the_permittivity_along_the_field_pm_per_V": 9.65, "of_the_largest_r": {"light_polarised": "at θ = 54° from z and φ = 0° from x", "field": "at θ = 56° from z and φ = 0° from x", "electrons_part_pm_per_V": 4.57, "ions_part_pm_per_V": 0.71, "clamped_permittivity_along_the_field": 10.4, "vibrations_that_give_most": [{"frequency_cm-1": 148, "part_pm_per_V": 0.31, "kinetic_energy": "50% on Cd and 46% on Te"}, {"frequency_cm-1": 170, "part_pm_per_V": 0.2, "kinetic_energy": "63% on Se and 31% on Cd"}, {"frequency_cm-1": 161, "part_pm_per_V": 0.19, "kinetic_energy": "79% on Se and 20% on Cd"}]}, "r_pm_per_V": {"r51": -4.61, "r13": -4.48}, "electrons_parts_pm_per_V": {"r51": -3.96, "r13": -3.95}, "ions_parts_pm_per_V": {"r51": -0.65, "r13": -0.53}, "refractive_indices_for_light_polarised": {"across c": 2.667, "along c": 2.664}}, "structure": {"cell": {"a": 4.47, "c": 6.284}, "sites": [["Cd", "2g", 0, 0.5, 0.2679], ["Te", "1a", 0, 0, 0], ["Se", "1c", 0.5, 0.5, 0.5]], "relaxed_in": "r²SCAN+rVV10", "starting_structure": "a calculated one from the Materials Project"}, "ground_state": {"method": "r²SCAN+rVV10", "program": "dft", "energy_above_hull_meV_per_atom": 15, "magnetic_order": "none"}, "notes_on_the_results": {"notes": ["The electrons' response keeps r²SCAN's own gap, which is about 1.0 eV on its k-mesh, though a mesh can miss the band edges. The cell is clamped, as above its acoustic resonances, so the part that a piezoelectric strain adds is left out.", "The product n³r is largest for about the same light and field as r.", "The ratio of n³r to the clamped permittivity along the field is largest for about the same light and field as r."]}, "run_times": {"this_property": ["r²SCAN DFPT Raman tensors and χ⁽²⁾ with their ground state (4 atoms, 100 k-points, 1,960-point k-mesh for the density and further k-points of its own for the field's response): 3.1 min on 16 vCPUs (AMD EPYC).", "r²SCAN+rVV10 finite-difference Γ-point phonons with their ground state (4 atoms, 245 k-points): 49 s on 4 vCPUs (AMD EPYC 9R45).", "r²SCAN DFPT permittivity and Born charges with their ground state (4 atoms, 245 k-points, 1,296-point k-mesh for the density and further k-points of its own for the field's response): 49 s on 4 vCPUs (Intel Xeon 6975P-C).", "Together these used 56 vCPU-minutes."]}}